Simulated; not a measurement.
{"series": "Ions by the loss of X from Zn(NH3)X2, in the gas", "what_changes": "the ligand X", "about": "These values are gathered from the members' own records, and the series may have further members that aren't given here. A pair of members is compared in the methods that have both. The methods disagree on it if two put it in opposite orders, each by more than any stated margin, and it's otherwise too close to tell if one is within that margin. Signs are counted likewise. A percentage is null where the mean size is within the margin. Agreement between methods doesn't show that they're right.", "quantities": [{"quantity": "the threshold at 0 K of dissociative attachment, with the electron on what is lost, in eV"}, {"quantity": "the threshold at 0 K of dissociative ionisation, in eV", "methods_and_checks": ["A threshold is the least energy that an electron has to bring for the parts at rest, with no barrier or resonance calculated, and a negative one means that the step gives out energy. Single points in PySCF, in a triple-zeta basis with diffuse functions (quadruple zeta for CCSD(T)), on ωB97X-D3(BJ) structures, with a shared spin–orbit shift and, unless the value is vertical, zero-point energy. A member may never have been made. Each ion has the lowest form that any start reached. Other isomers weren't searched for, and may lie lower. The check that follows covers only the members that are marked as within it. On 16 measured thresholds of dissociative ionisation (of halomethanes, three hydrides and three carbonyls), ωB97M-V is off by a mean of 0.25 eV (2.1%), which passes the limit of 3% that was set beforehand, as do its trends."], "members": [{"member": "e⁻ + ZnMe2(NH3) → ZnMe(NH3)⁺ + CH3 + 2 e⁻ (X = Me)", "ωB97M-V": 8.15, "PBE0-D3(BJ)": 8.05, "r²SCAN-D4": 8.0, "B2GP-PLYP-D3(BJ)": 8.03, "CCSD(T)": 8.16}, {"member": "e⁻ + ZnEt2(NH3) → ZnEt(NH3)⁺ + C2H5 + 2 e⁻ (X = Et)", "ωB97M-V": 7.82, "PBE0-D3(BJ)": 7.68, "r²SCAN-D4": 7.63, "B2GP-PLYP-D3(BJ)": 7.7, "CCSD(T)": 7.88}, {"member": "e⁻ + ZnCl2(NH3) → ZnCl(NH3)⁺ + Cl + 2 e⁻ (X = Cl)", "ωB97M-V": 10.74, "PBE0-D3(BJ)": 10.71, "r²SCAN-D4": 10.82, "B2GP-PLYP-D3(BJ)": 10.67, "CCSD(T)": 10.73}], "agreement": {"margin": 0.05, "all methods": {"on_each_member's_sign": {"agree": 3, "disagree": 0}, "on_each_pair's_order": {"agree": 3, "disagree": 0}}, "PBE0-D3(BJ) against ωB97M-V": {"on_each_member's_sign": {"agree": 3, "disagree": 0}, "on_each_pair's_order": {"agree": 3, "disagree": 0}, "mean_difference": -0.09, "mean_absolute_difference_as_percent_of_the_mean_size": 1.0, "mean_absolute_difference_in_changes_between_members_as_percent_of_their_mean_size": 3.8}, "r²SCAN-D4 against ωB97M-V": {"on_each_member's_sign": {"agree": 3, "disagree": 0}, "on_each_pair's_order": {"agree": 3, "disagree": 0}, "mean_difference": -0.0867, "mean_absolute_difference_as_percent_of_the_mean_size": 1.6, "mean_absolute_difference_in_changes_between_members_as_percent_of_their_mean_size": 9.2}, "B2GP-PLYP-D3(BJ) against ωB97M-V": {"on_each_member's_sign": {"agree": 3, "disagree": 0}, "on_each_pair's_order": {"agree": 3, "disagree": 0}, "mean_difference": -0.103, "mean_absolute_difference_as_percent_of_the_mean_size": 1.2, "mean_absolute_difference_in_changes_between_members_as_percent_of_their_mean_size": 1.7}, "CCSD(T) against ωB97M-V": {"on_each_member's_sign": {"agree": 3, "disagree": 0}, "on_each_pair's_order": {"agree": 3, "disagree": 0}, "mean_difference": 0.02, "mean_absolute_difference_as_percent_of_the_mean_size": 0.3, "mean_absolute_difference_in_changes_between_members_as_percent_of_their_mean_size": 2.4}}}, {"quantity": "the threshold at 0 K of dissociative attachment, with the electron on what remains, in eV"}]}